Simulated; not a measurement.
{"formula": "Ta3Nb2B6", "space_group": "Cmmm", "property": "relaxed structure and formation energy", "method": {"name": "r²SCAN", "program": "dft", "known_error": "On alloys and other crystals with few anions or none in our tests, it missed measured formation enthalpies by 0.05 eV per atom and volumes by 1.5% on average. Its competing phases and elements may have used any of our builds. Put on one zero, their energies agreed within 0.13 meV per atom in nine of ten, but about one magnetic run in fifty ended in another state."}, "notes": ["A learned potential took the relaxation's first steps, and DFT finished it. No distortion of lower symmetry was looked for, except any that an order of spins or orbitals brings, so the crystal may be unstable against one.", "The values with spin–orbit coupling rest on a further run, with no atom moved. All the others leave it out.", "The hull is built from a list of measured and predicted phases of these elements, in the same method. Most of those were relaxed by a learned potential and then loosely by DFT, which in a few left the potential's cell as it was.", "In our tests the cohesive energies of 22 transition metals missed by 0.4 eV per atom on average, and a compound carries its elements' errors in proportion.", "The states at the Fermi level are averaged over about 0.1 eV.", "A label such as Ta1 counts that element's sites, in the structure's order.", "The formation energy is relative to bcc Ta, bcc Nb and α-rhombohedral B."], "structure": {"cell": {"a": 3.145, "b": 22.72, "c": 3.295}, "sites": [["Ta", "2a", 0, 0, 0], ["Ta", "4i", 0, 0.3859, 0], ["Nb", "4j", 0, 0.1942, 0.5], ["B", "4i", 0, 0.2728, 0], ["B", "4j", 0, 0.0821, 0.5], ["B", "4j", 0, 0.4605, 0.5]], "relaxed_in": "r²SCAN", "before_relaxation": {"source": "a calculated one from the Open Quantum Materials Database", "space_group": "Cmmm", "cell": {"a": 3.158, "b": 22.787, "c": 3.307}, "sites": [["Ta", "2a", 0, 0, 0], ["Ta", "4i", 0, 0.3859, 0], ["Nb", "4j", 0, 0.1942, 0.5], ["B", "4i", 0, 0.2726, 0], ["B", "4j", 0, 0.082, 0.5], ["B", "4j", 0, 0.4606, 0.5]]}}, "values": {"formation_energy_eV_per_atom": -0.84, "energy_above_hull_meV_per_atom": 16, "cohesive_energy_eV_per_atom": 7.56, "band_gap_eV": 0.0, "states_at_fermi_level_per_eV_per_atom": 0.25, "unenhanced_sommerfeld_coefficient_mJ_per_K2_per_mol_of_atoms": 0.6, "density_g_per_cm3": 11.19, "volume_Å3_per_atom": 10.7, "magnetic_order": "none", "formation_energy_with_spin_orbit_eV_per_atom": -0.839, "band_gap_with_spin_orbit_eV": 0.0, "states_at_fermi_level_with_spin_orbit_per_eV_per_atom": 0.25, "dimensions_of_bonding": 3, "is_polar": false, "nearest_neighbours_Å": {"B–B": 1.8, "Ta–B": 2.36, "Nb–B": 2.4}, "neighbours": {"Ta1": "12 B (8 at 2.45 and 4 at 2.49 Å) and 8 Ta (4 at 3.03, 2 at 3.15 and 2 at 3.29 Å)", "Ta2": "7 B (2 at 2.36, 4 at 2.39 and 1 at 2.57 Å), 4 Nb at 2.92 Å and 6 Ta (2 at 3.03, 2 at 3.15 and 2 at 3.29 Å)", "Nb": "7 B (4 at 2.40, 2 at 2.43 and 1 at 2.55 Å), 4 Ta at 2.92 Å and 6 Nb (2 at 2.98, 2 at 3.15 and 2 at 3.29 Å)", "B1": "2 B at 1.88 Å (113° apart), 6 Nb (4 at 2.40 and 2 at 2.43 Å) and 1 Ta at 2.57 Å", "B2": "2 B at 1.85 Å (117° apart), 6 Ta (4 at 2.39 and 2 at 2.49 Å) and 1 Nb at 2.55 Å", "B3": "3 B (1 at 1.80 and 2 at 1.85 Å) and 6 Ta (2 at 2.36 and 4 at 2.45 Å)"}, "lowest_mixture_of_other_formulas": [{"formula": "TaB", "space_group": "Cmcm", "share_of_atoms": 0.364, "formation_energy_eV_per_atom": -0.884, "structure_is_from": "the Materials Project"}, {"formula": "Nb3B4", "space_group": "Immm", "share_of_atoms": 0.318, "formation_energy_eV_per_atom": -0.837, "structure_is_from": "the Materials Project"}, {"formula": "Ta2NbB4", "space_group": "Immm", "share_of_atoms": 0.318, "formation_energy_eV_per_atom": -0.844, "structure_is_from": "OQMD"}], "energy_above_that_mixture_meV_per_atom": 16}, "notes_on_the_results": {"notes": ["Another structure of this formula, one from OQMD in space group Cmmm too but with its atoms arranged differently, lies 6 meV per atom below the crystal. That structure has a formation energy of −0.846 eV per atom and 10.7 Å³ per atom, and is listed with 11 atoms in its primitive cell. On its own mesh of k-points, that structure's gap is zero in r²SCAN.", "No lower state came from starting with parallel or opposed spins."]}, "run_times": {"relaxation_and_ground_state": ["The learned potential PET-MAD, first guess at the structure, which DFT may not use (11 atoms): 14 s on 4 vCPUs (AMD EPYC).", "r²SCAN single point, 3 runs (11 atoms): from 9 s (432 k-points, light settings) to 14 s (480 k-points, light settings) on 4 vCPUs (AMD EPYC), summing to 33 s.", "r²SCAN single point, 9 runs: from 7 s (11 atoms, 432 k-points, spin-polarised, light settings) to 17 s (22 atoms, 216 k-points, spin-polarised, light settings) on 16 vCPUs (AMD EPYC), summing to 98 s.", "r²SCAN relaxation, 2 runs (11 atoms): 8 s (960 k-points, 4 steps) and 9 s (495 k-points, 6 steps) on 16 vCPUs (AMD EPYC).", "r²SCAN single point with band energies (11 atoms, 560 k-points, bands at 429 k-points): 10 s on 16 vCPUs (AMD EPYC).", "r²SCAN single point with density of states (11 atoms, 243 k-points, 1,944-point k-mesh for the density of states): 8 s on 16 vCPUs (AMD EPYC).", "r²SCAN+SOC single point with density of states (11 atoms, 243 k-points, 1,944-point k-mesh for the density of states): 25 s on 16 vCPUs (AMD EPYC).", "Together these used 45 vCPU-minutes."]}}